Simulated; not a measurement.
{"formula": "NaInS2", "space_group": "R-3m", "property": "effective masses", "method": {"name": "r²SCAN without spin–orbit coupling or phonons, as the bare bands' conductivity masses, averaged over each edge's carriers at 300 K", "program": "The DFT code and BoltzTraP2 26.3.1", "known_error": "In our tests against HSE06 with spin–orbit coupling, r²SCAN's mean masses were 8% off for the electrons of 12 semiconductors and 13% off for the holes of nine, which were mostly too light."}, "notes": ["A carrier's mass is the harmonic mean over directions.", "The distance to the next band is the least at one k-point, among the states within 0.1 eV of the edge.", "Coordinates of k are in the reciprocal axes of the conventional cell.", "The remaining notes are on the crystal's structure and ground state.", "The gap in r²SCAN is typically 20 to 30% too narrow, by our tests."], "caution": "The crystal's structure or ground state is in some doubt; see the notes after the results.", "values": {"electron_mass_mₑ": 0.44, "electron_masses_by_direction_mₑ": {"in the ab plane": 0.38, "along c": 0.63}, "electron_density_of_states_mass_mₑ": 0.95, "effective_density_of_conduction_states_at_300_K_per_cm3": 2.3e+19, "conduction_bottom_at": "zone-boundary point k = (0, 0.5, 1)", "distance_to_the_next_conduction_band_eV": 2.52, "hole_mass_mₑ": 0.96, "hole_masses_by_direction_mₑ": {"in the ab plane": 0.68, "along c": 5.8}, "hole_density_of_states_mass_mₑ": 5.5, "effective_density_of_valence_states_at_300_K_per_cm3": 3.2e+20, "valence_top_at": "near k = (0, 0.14, 1)", "distance_to_the_next_valence_band_eV": 0.0}, "structure": {"cell": {"a": 3.822, "c": 19.915}, "sites": [["Na", "3a", 0, 0, 0], ["In", "3b", 0, 0, 0.5], ["S", "6c", 0, 0, 0.24]], "relaxed_in": "r²SCAN", "starting_structure": "a measured one from the Crystallography Open Database"}, "ground_state": {"method": "r²SCAN", "program": "dft", "energy_above_hull_meV_per_atom": 0, "magnetic_order": "none"}, "notes_on_the_results": {"notes": ["The remaining notes are on the crystal's structure and ground state.", "Learned potentials relaxed some other structures of this formula and put them higher, and DFT didn't calculate them, so one may still be lower."]}, "run_times": {"this_property": ["r²SCAN single point with band energies, 6 runs (4 atoms, 108 k-points): from 5 s (bands at 1 k-point) to 11 s (bands at 320 k-points) on 4 vCPUs (AMD EPYC), summing to 49 s.", "BoltzTraP2, band interpolation and Boltzmann transport (4 atoms, 6 bands, 599 irreducible k-points): 17 s on 4 vCPUs (AMD EPYC).", "Together these used 4.4 vCPU-minutes."]}}